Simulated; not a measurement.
{"formula": "Ba2ZnSbN", "space_group": "P2_1/m", "property": "lattice thermal conductivity", "of": {"temperature_K": 600}, "method": {"name": "the phonons' Boltzmann equation with three-phonon, four-phonon and isotope scattering, and wave-like tunnelling between branches, on forces from r²SCAN+rVV10", "program": "The DFT code, phono3py 4.13 and FourPhonon 1.3, with our own scripts for the force constants", "known_error": "In our test of r²SCAN near 300 K on 7 crystals with such strongly damped phonons, it was typically a factor of 1.4 from the measured value, and mostly too low."}, "notes": ["The crystal is taken as perfectly ordered, and any mixing of its elements on one kind of site, as in a solid solution, would usually lower the conductivity, and greatly if their masses differ widely.", "The conductivity is a mean over directions, for the perfect lattice as it is at 0 K, whether or not that survives to this temperature.", "The force constants were fitted to the forces in 142 randomly displaced supercells, with Born charges found by perturbation theory with r²SCAN.", "The strongest bonds set the cubic forces' share, which says little of a loosely held atom.", "The carriers' medians are weighted by the heat that each mode carries, and that of the free path needn't be the product of the other two. These medians follow whichever modes still carry the heat, so more scattering can raise them.", "Branches are counted from the lowest at each wavevector.", "The phonons' mesh has 945 wavevectors, and a listed mode's share of the heat is that of all its equivalent wavevectors together. The modes nearest Γ also stand for the longer waves that the mesh misses, so their shares, and those of the lowest frequencies, depend on the mesh. The four-phonon rates are sampled at random, so the lifetime and share of a mode that is scattered mostly that way can be far off.", "Tunnelling between branches is in the conductivity, and is left out of the shares of the heat and of the medians.", "An element's sites are numbered in the order in which the structure lists them.", "Wavevectors q are in the reciprocal axes of the conventional cell.", "The values leave out spin–orbit coupling.", "The remaining notes are on the crystal's structure and ground state.", "Without spin–orbit coupling, a narrow gap in r²SCAN+rVV10 of a compound of Sb, Te, Hg or Tl can be too wide as well as too narrow."], "caution": "Some of these results are doubtful; see the notes after them.", "structure": {"cell": {"a": 7.335, "b": 4.35, "c": 9.362, "beta": 108.84}, "sites": [["Ba", "2e", 0.1893, 0.25, 0.3709], ["Ba", "2e", 0.201, 0.25, 0.9654], ["Zn", "2e", 0.5541, 0.25, 0.7582], ["Sb", "2e", 0.6644, 0.25, 0.3005], ["N", "2e", 0.8281, 0.25, 0.831]], "relaxed_in": "r²SCAN+rVV10", "starting_structure": "a calculated one from the Alexandria database"}, "values": {"conductivity_W_per_m_K": 1.1, "conductivity_by_axis_W_per_m_K": {"a": 1.0, "b": 1.5, "c": 0.83}, "principal_conductivities_W_per_m_K": [0.82, 1.1, 1.5], "isotopically_pure_conductivity_W_per_m_K": 1.1, "conductivity_in_100_nm_grains_W_per_m_K": 0.93, "conductivity_by_axis_within_one_100_nm_grain_W_per_m_K": {"a": 0.81, "b": 1.3, "c": 0.65}, "frequency_below_which_heat_is_carried_in_100_nm_grains_cm-1": {"50%": 45, "90%": 100}, "percent_of_heat_by_the_lowest_three_branches_in_100_nm_grains": 65, "lattice_thermal_diffusivity_mm2_per_s": 0.78, "isochoric_heat_capacity_MJ_per_m3_K": 1.44, "heat_carriers": {"median_free_path_nm": 11, "median_speed_km_per_s": 1.9, "median_lifetime_ps": 5.5, "percent_of_heat_capacity_that_carries_half_the_heat": 1.3}, "frequency_below_which_heat_is_carried_cm-1": {"50%": 39, "90%": 89}, "percent_of_heat_by_frequency_cm-1": {"0 to 20": 18, "20 to 40": 33, "40 to 60": 24, "60 to 80": 12, "80 to 100": 5, "100 to 120": 2, "120 to 140": 1, "over 140": 5}, "percent_of_heat_by_branch": {"1": 24, "2": 23, "3": 23, "4": 5, "5": 4, "6": 2, "7 to 30": 18}, "modes_that_carry_the_most_heat": [{"branch": 2, "at": "q = (1/9, 0, 0)", "equivalent_wavevectors": 2, "frequency_cm-1": 11, "speed_km_per_s": 2.0, "lifetime_ps": 89, "percent_of_heat": 2.1}, {"branch": 3, "at": "q = (0, 0, 1/7)", "equivalent_wavevectors": 2, "frequency_cm-1": 18, "speed_km_per_s": 3.5, "lifetime_ps": 30, "percent_of_heat": 2.1}, {"branch": 1, "at": "q = (0, 0, 1/7)", "equivalent_wavevectors": 2, "frequency_cm-1": 10, "speed_km_per_s": 1.9, "lifetime_ps": 99, "percent_of_heat": 2.1}, {"branch": 3, "at": "q = (0, 1/15, 0)", "equivalent_wavevectors": 2, "frequency_cm-1": 21, "speed_km_per_s": 4.1, "lifetime_ps": 20, "percent_of_heat": 1.9}, {"branch": 3, "at": "q = (1/9, 0, −1/7)", "equivalent_wavevectors": 2, "frequency_cm-1": 22, "speed_km_per_s": 3.4, "lifetime_ps": 27, "percent_of_heat": 1.9}, {"branch": 3, "at": "q = (1/9, 0, 0)", "equivalent_wavevectors": 2, "frequency_cm-1": 20, "speed_km_per_s": 3.8, "lifetime_ps": 23, "percent_of_heat": 1.9}, {"branch": 3, "at": "q = (1/9, 1/15, 0)", "equivalent_wavevectors": 4, "frequency_cm-1": 28, "speed_km_per_s": 3.7, "lifetime_ps": 13, "percent_of_heat": 1.8}, {"branch": 2, "at": "q = (0, 1/15, 1/7)", "equivalent_wavevectors": 4, "frequency_cm-1": 15, "speed_km_per_s": 2.1, "lifetime_ps": 42, "percent_of_heat": 1.8}], "heat_capacity_weighted_anharmonic_linewidth_percent_of_frequency": 5.9, "that_linewidth_without_four_phonon_scattering_percent": 3.8, "cubic_forces_at_classical_thermal_displacements_percent_of_harmonic": 29, "four_phonon_percent_of_heat_carrying_phonons_scattering": 17, "tunnelling_percent_of_conductivity": 14}, "ground_state": {"method": "r²SCAN+rVV10", "program": "dft", "energy_above_hull_meV_per_atom": 0, "magnetic_order": "none"}, "notes_on_the_results": {"notes": ["The direction of the lowest principal value lies 12° from c.", "The conductivity would be 41% higher without four-phonon scattering, and unchanged in the relaxation-time approximation. The rise without four-phonon scattering is more than those collisions' share suggests, partly since it rests on modes with little other scattering, which are sampled coarsely.", "Our own correction for the longest sound waves, which phono3py's mesh samples poorly, gives 10% of the conductivity.", "The grains' walls are taken to scatter every phonon. The conductivity in grains includes 0.15 W/(m K) of tunnelling, which was calculated again with the walls' scattering added to the modes' widths. The values by axis within one grain include tunnelling.", "Tunnelling isn't calculated again for the mean values without four-phonon scattering and with one isotope of each element, but is held at 0.15 W/(m K).", "By the fitted force constants, the lowest optical mode at Γ is 51 cm⁻¹, with 51% of its kinetic energy on Ba (44% on Ba1), 28% on Sb and 20% on Zn; and the lowest mode of the waves that double the cell, at q = (0, 0, 1/2), is 29 cm⁻¹, moving the atoms mostly along a, with 56% of its kinetic energy on Ba (37% on Ba2 and 19% on Ba1), 25% on Sb and 15% on Zn. Under 40 cm⁻¹ the fit can be off by tens of cm⁻¹, and can hide a weak instability. A mode can be low because its atoms are heavy, so these shares needn't show which atom is held most loosely.", "At 600 K its phonons are strongly damped. Heat then also shifts their frequencies, which is left out, and can change the value by a third or more.", "A separate calculation of its harmonic spectrum, by frozen waves, found no imaginary mode at its own wavevectors."]}, "run_times": {"this_property": ["Drawing of randomly displaced supercells: 1 s on 4 vCPUs (AMD EPYC).", "r²SCAN+rVV10 single point, 146 runs: from 7 s (40 atoms, 6 k-points) to 28 s (50 atoms, 12 k-points) on 16 vCPUs, summing to 32 min.", "r²SCAN DFPT permittivity and Born charges with their ground state (10 atoms, 140 k-points, further k-points of its own for the field's response): 2.6 min on 16 vCPUs (AMD EPYC).", "phono3py and FourPhonon, phonon Boltzmann transport with three-phonon scattering and randomly sampled four-phonon processes, after a fit of force constants to given forces (10 atoms, 945 three-phonon q-points): 5.1 min on 16 vCPUs (AMD EPYC).", "Together these used 11 vCPU-hours."]}}